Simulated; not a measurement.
{"formula": "ZnSnP4O12", "space_group": "C2/c", "property": "phonon spectrum", "method": {"name": "harmonic phonons by finite displacements in r²SCAN", "program": "Our DFT code for the forces and phonopy 4.13 for the dynamical matrices, with our own scripts for the force constants, their interpolation and the sums", "known_error": "In our tests of r²SCAN, 11 of 136 crystals with a measured structure had an imaginary mode, and in 7 crystals whose lowest mode was at 20i to 73i cm⁻¹, VASP's lay within 9 cm⁻¹ of it. Those tests had phonopy's usual interpolation, and not this one, which hasn't been tested against measurement. It's least sure for the softest sound waves, which it can make too stiff or too soft, above all in layers, chains or molecules."}, "notes": ["The force constants are from frozen waves at 6 distinct wavevectors, on a superlattice that is at least 16 Å across.", "The LO–TO splitting is from Born charges and ε∞ found by perturbation theory in our DFT code with r²SCAN.", "The optical frequencies at Γ are without the shift of the longitudinal modes.", "The zone's boundary is listed only where a wave doubles the cell.", "A negative frequency is an imaginary one.", "Wavevectors q are in the reciprocal axes of the conventional cell.", "The values leave out spin–orbit coupling.", "The remaining notes are on the crystal's structure and ground state.", "The gap in r²SCAN is typically 20 to 30% too narrow, by our tests."], "caution": "Some of these results are doubtful; see the notes after them.", "structure": {"cell": {"a": 12.624, "b": 10.388, "c": 8.904, "beta": 126.07}, "sites": [["Zn", "4e", 0, 0.3196, 0.25], ["Sn", "4a", 0, 0, 0], ["P", "8f", 0.2253, 0.4411, 0.9774], ["P", "8f", 0.2308, 0.2496, 0.2253], ["O", "8f", 0.1099, 0.2101, 0.2112], ["O", "8f", 0.1324, 0.45, 0.4121], ["O", "8f", 0.1322, 0.0408, 0.8736], ["O", "8f", 0.1708, 0.3269, 0.0357], ["O", "8f", 0.1622, 0.1813, 0.6084], ["O", "8f", 0.2099, 0.3789, 0.7997]], "relaxed_in": "r²SCAN", "starting_structure": "a calculated one from the Alexandria database"}, "values": {"has_imaginary_modes": true, "most_imaginary_frequency_cm-1": -100, "most_imaginary_at": "q = (1, 0, 0)", "highest_frequency_cm-1": 1354, "optical_frequencies_at_gamma_cm-1": [-93, -29, 57, 68, 70, 78, 81, 82, 92, 93, 96, 99, 100, 111, 117, 126, 133, 136, 140, 152, 157, 164, 164, 168, 178, 181, 191, 193, 195, 217, 218, 228, 230, 231, 252, 257, 269, 292, 299, 300, 308, 319, 325, 343, 348, 348, 355, 356, 362, 370, 382, 385, 397, 440, 440, 443, 451, 455, 464, 476, 479, 497, 501, 505, 511, 542, 550, 553, 558, 576, 577, 581, 582, 666, 672, 694, 699, 722, 737, 784, 812, 887, 888, 951, 954, 996, 1005, 1018, 1036, 1050, 1057, 1073, 1081, 1111, 1121, 1132, 1157, 1227, 1240, 1248, 1254, 1260, 1266, 1292, 1306], "highest_longitudinal_frequency_at_gamma_cm-1": 1348, "frequencies_at_zone_boundary_cm-1": {"q = (1, 0, 0)": [-100, -36, -31, 16, 47, 52, 56, 73, 74, 77, 86, 95, 100, 107, 107, 117, 117, 124, 132, 144, 151, 154, 158, 160, 164, 165, 165, 170, 176, 188, 193, 214, 217, 220, 226, 235, 241, 258, 260, 260, 288, 310, 314, 316, 321, 329, 329, 335, 344, 348, 353, 353, 376, 378, 387, 388, 432, 443, 444, 453, 456, 457, 487, 489, 505, 509, 509, 514, 543, 545, 546, 555, 576, 579, 579, 594, 667, 674, 694, 710, 725, 743, 789, 804, 887, 888, 962, 964, 1000, 1004, 1029, 1045, 1047, 1078, 1084, 1085, 1112, 1132, 1138, 1142, 1230, 1235, 1239, 1256, 1258, 1258, 1299, 1354], "q = (1/2, 1/2, 0)": [-96, -36, 35, 51, 56, 58, 68, 72, 73, 77, 86, 92, 98, 104, 110, 112, 116, 117, 126, 139, 143, 151, 153, 156, 160, 164, 169, 174, 181, 186, 190, 204, 210, 216, 225, 236, 251, 251, 255, 258, 298, 306, 307, 314, 325, 326, 332, 338, 343, 352, 355, 360, 372, 382, 386, 389, 443, 443, 448, 449, 456, 460, 481, 496, 498, 501, 507, 510, 545, 551, 554, 560, 577, 579, 580, 587, 667, 668, 698, 703, 730, 735, 796, 799, 887, 887, 960, 961, 1000, 1008, 1025, 1042, 1050, 1059, 1081, 1081, 1116, 1124, 1143, 1144, 1232, 1239, 1247, 1253, 1260, 1286, 1302, 1336], "q = (1/2, 1/2, 1/2)": [-25, -17, 38, 39, 45, 47, 59, 67, 74, 79, 87, 90, 94, 104, 105, 108, 117, 123, 133, 137, 138, 150, 151, 157, 164, 166, 171, 178, 178, 190, 191, 197, 206, 208, 229, 239, 246, 248, 257, 261, 298, 303, 309, 312, 325, 330, 336, 343, 346, 350, 353, 356, 377, 383, 390, 391, 438, 444, 445, 453, 454, 456, 480, 488, 492, 493, 515, 521, 546, 554, 560, 560, 576, 577, 581, 582, 666, 673, 695, 705, 724, 740, 795, 806, 887, 887, 955, 965, 1002, 1018, 1028, 1050, 1055, 1059, 1076, 1087, 1112, 1132, 1137, 1149, 1229, 1236, 1254, 1255, 1258, 1262, 1302, 1320], "q = (1, 0, 1/2)": [13, 13, 43, 43, 69, 69, 76, 76, 82, 82, 86, 86, 90, 90, 98, 98, 111, 111, 139, 139, 148, 148, 157, 157, 159, 159, 172, 172, 185, 185, 203, 203, 205, 205, 230, 230, 238, 238, 264, 264, 306, 306, 313, 313, 325, 325, 336, 336, 344, 344, 351, 351, 380, 380, 390, 390, 442, 442, 446, 446, 457, 457, 488, 488, 505, 505, 524, 524, 544, 544, 551, 551, 579, 579, 580, 580, 669, 669, 702, 702, 731, 731, 798, 798, 887, 887, 966, 966, 1008, 1008, 1035, 1035, 1057, 1057, 1081, 1081, 1119, 1119, 1144, 1144, 1231, 1231, 1252, 1252, 1275, 1275, 1308, 1308], "q = (0, 0, 1/2)": [20, 20, 27, 27, 52, 52, 66, 66, 75, 75, 80, 80, 98, 98, 109, 109, 127, 127, 132, 132, 145, 145, 154, 154, 158, 158, 172, 172, 183, 183, 209, 209, 214, 214, 227, 227, 244, 244, 261, 261, 297, 297, 309, 309, 322, 322, 340, 340, 352, 352, 358, 358, 382, 382, 388, 388, 445, 445, 448, 448, 456, 456, 481, 481, 487, 487, 522, 522, 548, 548, 558, 558, 578, 578, 581, 581, 669, 669, 699, 699, 733, 733, 799, 799, 887, 887, 971, 971, 1005, 1005, 1028, 1028, 1052, 1052, 1077, 1077, 1120, 1120, 1146, 1146, 1242, 1242, 1244, 1244, 1282, 1282, 1304, 1304]}, "dispersion_cm-1": {"(ζ, 0, 0)": {"ζ = 0": [-93, -29, 0, 0, 0, 59, 68, 70, 78, 82, 82, 92, 93, 96, 99, 100, 111, "…", 1260, 1266, 1292, 1306, 1348], "ζ = 1/2*": [-93, -29, 24, 35, 45, 63, 68, 72, 77, 79, 85, 93, 95, 98, 105, "…", 1253, 1259, 1286, 1298, 1351], "ζ = 1": [-100, -36, -31, 16, 47, 52, 56, 73, 74, 77, 86, 95, 100, 107, 107, "…", 1256, 1258, 1258, 1299, 1354]}, "(0, ζ, 0)": {"ζ = 0": [-93, 0, 0, 0, 27, 57, 70, 75, 81, 82, 88, 92, 93, 96, 99, 100, 111, "…", 1255, 1260, 1266, 1306, 1326], "ζ = 1/2*": [-93, -12, 7, 45, 48, 65, 65, 71, 76, 79, 82, 84, 96, 98, 104, "…", 1256, 1258, 1263, 1303, 1338], "ζ = 1": [-100, -36, -31, 16, 47, 52, 56, 73, 74, 77, 86, 95, 100, 107, 107, "…", 1256, 1258, 1258, 1299, 1354]}, "(0, 0, ζ)": {"ζ = 0": [-53, -29, 0, 0, 0, 58, 68, 70, 78, 82, 86, 93, 94, 96, 99, 100, 111, "…", 1260, 1266, 1292, 1304, 1306], "ζ = 1/4*": [-37, -12, 27, 32, 37, 56, 56, 67, 77, 78, 82, 89, 92, 96, 103, "…", 1254, 1270, 1298, 1298, 1305], "ζ = 1/2": [20, 20, 27, 27, 52, 52, 66, 66, 75, 75, 80, 80, 98, 98, 109, 109, 127, 127, 132, 132, 145, 145, 154, 154, 158, 158, 172, 172, 183, 183, "…", 1146, 1146, 1242, 1242, 1244, 1244, 1282, 1282, 1304, 1304]}}, "density_of_states": {"bin_width_cm-1": 100, "percent_of_modes": [11, 16, 9, 14, 9, 10, 3, 4, 3, 2, 7, 4, 6, 2], "percent_imaginary": 1.5}, "mean_frequency_cm-1": null, "zero_point_energy_meV_per_atom": null, "vibrational_entropy_J_per_K_mol_atoms": null, "isochoric_heat_capacity_J_per_K_mol_atoms": null}, "ground_state": {"method": "r²SCAN", "program": "our DFT code", "energy_above_hull_meV_per_atom": 64, "magnetic_order": "none"}, "notes_on_the_results": {"notes": ["For the interpolation, each force constant, apart from the dipoles' part, which is summed by Ewald's method, is shared among its pair's periodic images, with weights that fall as the seventh power of their distance, and the shares are then adjusted to meet Born and Huang's conditions of rotational invariance and zero stress. That leaves the modes at the superlattice's own wavevectors as they were calculated.", "There are imaginary modes at 4 of the 6 wavevectors that were calculated. The lowest calculated mode is 100i cm⁻¹ at the zone-boundary point q = (1, 0, 0). It has 61% of its kinetic energy on Sn and 30% on O, and moves the atoms mostly along c. So the crystal would distort at 0 K, unless zero-point motion prevents it. Heat can make such a structure stable, which harmonic phonons can't show.", "The sums over the modes don't count as values, since they need every mode to be real. With every imaginary mode, which is 1.5% of all, taken as a real one of the same size, the sums over the zone give a mean frequency of 498 cm⁻¹, a zero-point energy of 92.7 meV per atom, and at 298 K an entropy of 18.8 and a heat capacity of 16.2 J/(K·mol of atoms). The lowest gap in the spectrum runs from 270 to 288 cm⁻¹.", "The dispersion's lines are in the reciprocal axes of the conventional cell, and run from Γ up to the wave that doubles the primitive cell. A point with * is interpolated, which is least sure for the lowest branches, and can make a real mode imaginary, or an imaginary one real. At ζ = 0 the longitudinal modes have their shift for that direction. Only the lowest and the highest modes are listed, and … stands for the rest.", "The remaining notes are on the crystal's structure and ground state.", "The crystal's relaxation moved far from the starting structure."]}, "run_times": {"this_property": ["Our DFT code, r²SCAN single point, 253 runs: from 12 s (36 atoms, 32 k-points) to 67 s (72 atoms, 16 k-points) on 16 vCPUs, summing to 2.3 h.", "Our DFT code, r²SCAN DFPT permittivity and Born charges with their ground state (36 atoms, 24 k-points, further k-points of its own for the field's response): 47 s on 16 vCPUs (Intel Xeon).", "phonopy, phonon spectrum and thermal properties from given force constants (36 atoms): 15 s on 4 vCPUs (AMD EPYC).", "phonopy, phonon spectrum and thermal properties from given force constants (36 atoms): 1.8 min on 1 vCPU (Intel Xeon).", "phonopy, phonon density of states from given force constants (36 atoms): 26 s on 1 vCPU (Intel Xeon).", "phonopy, phonon dispersion from given force constants (36 atoms): 1 s on 1 vCPU (Intel Xeon).", "Together these used 37 vCPU-hours."]}}